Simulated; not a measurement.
{"formula": "NaCuCdS2", "space_group": "P3m1", "property": "effective masses", "method": {"name": "r²SCAN without spin–orbit coupling or phonons, as the bare bands' conductivity masses, averaged over each edge's carriers at 300 K", "program": "The DFT code and BoltzTraP2 26.3.1"}, "notes": ["A carrier's mass is the harmonic mean over directions.", "The distance to the next band is the least at one k-point, among the states within 0.1 eV of the edge.", "Spin–orbit coupling splits a degenerate valence top, and can make the holes' density-of-states mass lighter.", "Values are capped at 50 mₑ. A heavier mass is only rough, and the interpolation's noise can make it far too light.", "The remaining notes are on the crystal's structure and ground state.", "r²SCAN puts Cu's and Ag's filled d levels too high, so such a compound's gap is typically 0.6 to 1.1 eV too narrow, and can close."], "caution": "Some of these results are doubtful; see the notes after them.", "values": {"electron_mass_mₑ": 0.2, "electron_masses_by_direction_mₑ": {"in the ab plane": 0.17, "along c": 0.31}, "electron_density_of_states_mass_mₑ": 0.19, "effective_density_of_conduction_states_at_300_K_per_cm3": 2.1e+18, "conduction_bottom_at": "Γ", "distance_to_the_next_conduction_band_eV": 1.56, "hole_mass_mₑ": 0.65, "hole_masses_by_direction_mₑ": {"in the ab plane": 0.43, "along c": "over 50"}, "hole_density_of_states_mass_mₑ": 2.4, "effective_density_of_valence_states_at_300_K_per_cm3": 9.6e+19, "valence_top_at": "Γ", "distance_to_the_next_valence_band_eV": 0.0}, "structure": {"cell": {"a": 3.956, "c": 7.386}, "sites": [["Na", "1a", 0, 0, 0], ["Cu", "1b", "1/3", "2/3", 0.2802], ["Cd", "1c", "2/3", "1/3", 0.605], ["S", "1b", "1/3", "2/3", 0.7616], ["S", "1c", "2/3", "1/3", 0.2609]], "relaxed_in": "r²SCAN", "starting_structure": "a calculated one, made by putting other elements into a structure from the Materials Project or the Crystallography Open Database and relaxing it with the learned potential PET-OMat"}, "ground_state": {"method": "r²SCAN", "program": "dft", "energy_above_hull_meV_per_atom": 12, "magnetic_order": "none"}, "notes_on_the_results": {"notes": ["Holes, whose edge lies at Γ: 0.43 mₑ in the ab plane and 160 along c, with a harmonic mean of 0.65. Their density-of-states mass, with all bands and valleys, is 2.44 mₑ. Two bands meet at the edge, to within 5 meV.", "The gap of these bands, 0.44 eV, is well under HSE06's with spin–orbit coupling, 1.18, so a light band's mass is probably too light."], "on_the_method": {"known_error": "These bands' gap is far from HSE06's, which our tests don't cover, and a light band's mass can then be off by a factor of two or more."}}, "run_times": {"this_property": ["r²SCAN single point with band energies, 6 runs (5 atoms, 243 k-points): from 10 s (bands at 69 k-points) to 32 s (bands at 320 k-points) on 4 vCPUs (Intel Xeon), summing to 2.1 min.", "BoltzTraP2, band interpolation and Boltzmann transport (5 atoms, 3 bands, 442 irreducible k-points): 31 s on 4 vCPUs (AMD EPYC).", "Together these used 11 vCPU-minutes."]}}